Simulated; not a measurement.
{"formula": "CuZn", "space_group": "Pm-3m", "property": "sound speeds, the Debye temperature, and rough estimates of the thermal conductivity", "method": {"name": "Christoffel's equation for sound, starting from the crystal as relaxed in revPBE+D3", "program": "dft", "run_in": "revPBE+D3", "by_quantity": ["Debye temperature, longitudinal speed of sound, transverse speed of sound: revPBE+D3, from the elastic constants"], "in_general": "The elastic constants, from strained cells in the ground state's own method, give the speeds and the Debye temperature. Cahill's model gives the conductivity of a glass, and Slack's formula a rough one for the crystal, with no scattering calculated and the anharmonicity guessed from Poisson's ratio. In our test on 51 measured crystals, with r²SCAN's elastic constants, Slack's was typically off by a factor of 2.6, either way. The ground state's own program gives the stresses. Our own scripts fit the elastic constants to them, and apply the published formulas."}, "values": {"longitudinal_sound_speed_of_a_polycrystal_in_km/s": 4.78, "shear_sound_speed_of_a_polycrystal_in_km/s": 2.22, "Debye_mean_of_the_sound_speeds_in_km/s": 2.18, "highest_sound_speed_in_any_direction_in_km/s": 5.78, "lowest_sound_speed_in_any_direction_in_km/s": 0.9, "acoustic_impedance_of_a_polycrystal_in_MRayl": 42.6, "Debye_temperature_from_the_elastic_constants_in_K": 284, "least_lattice_thermal_conductivity_at_300_K_by_Cahill's_model_in_W/(m_K)": 0.88, "lattice_thermal_conductivity_at_300_K_by_Slack's_formula_in_W/(m_K)": null}, "structure": {"cell": {"a": 2.885}, "sites": [["Cu", "1a", 0, 0, 0], ["Zn", "1b", 0.5, 0.5, 0.5]], "relaxed_in": "revPBE+D3", "starting_structure": "a measured one from the Crystallography Open Database"}, "notes_on_the_results": {"notes": ["Sound, from the elastic constants by the DFT code's revPBE+D3: in a polycrystal 4.78 km/s lengthwise and 2.22 in shear, from a bulk modulus of 145 GPa, a shear modulus of 44.1 GPa and a density of 8.92 g/cm³. Its acoustic impedance is 42.6 MRayl.", "The three waves' speeds in km/s are 4.16, 3.59 and 3.59 along a. Over all directions they range from 0.90 to 5.78.", "Debye temperature: 284 K, from a mean speed of 2.18 km/s, which is over the single crystal's directions and weights the slowest waves most.", "Cahill's model gives 0.88 W/(m K) at 300 K for the conductivity that its lattice would have as a glass, which is roughly the least that it could have.", "In revPBE+D3 it is a metal, whose electrons carry and scatter heat, so Slack's estimate is left out."]}, "run_times": {"this_calculation": ["revPBE+D3 relaxation in a fixed cell for the elastic constants, 2 runs (2 atoms, 28×28×28 k-mesh, 1 step): 5 s each on 16 vCPUs (AMD EPYC)."]}}